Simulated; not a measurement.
{"formula": "Hf5TiIn4", "space_group": "P4/mmm", "property": "optical response and colour of a metal", "method": {"name": "r²SCAN", "program": "dft", "known_error": "In our tests on 21 metals, its reflectance near 633 nm missed the measured one by 4 percentage points in the median, but by 19 to 28 in copper, TiN and AuAl₂, and in an earlier test by 38 in VN."}, "notes": ["The spectrum is that of independent particles, without local fields or spin–orbit coupling. The free electrons' damping isn't calculated, but taken as 0.1 eV. The transitions between bands are smeared by 0.1 eV, and their lifetimes, which would smooth peaks and dips, are left out.", "A reflectance is a flat surface's at normal incidence, and the colour is that of its mirror reflection in daylight. They and ε are means over polarisations. The film is free-standing and has that mean ε, and the sunlight is AM1.5G. The sphere is far smaller than the wavelength, and a value for a range is a mean over photon energy.", "The lowest plasmon is taken as the first energy at which ε₁ rises through zero with an ε₂ under 2, or under 5 if that zero is sharp. The strongest peak of energy loss can lie far higher. Over 8 eV ε₁ often grazes zero, so the plasmon can be many eV wide, and another zero could have counted. Its energy hasn't been tested against measurement."], "structure": {"cell": {"a": 3.089, "c": 22.147}, "sites": [["Hf", "1a", 0, 0, 0], ["Hf", "2g", 0, 0, 0.2005], ["Hf", "2g", 0, 0, 0.4066], ["Ti", "1d", 0.5, 0.5, 0.5], ["In", "2h", 0.5, 0.5, 0.1006], ["In", "2h", 0.5, 0.5, 0.3014]], "relaxed_in": "r²SCAN", "starting_structure": "a calculated one from the Alexandria database"}, "values": {"unscreened_plasma_energy_of_free_electrons_eV": 4.02, "least_unscreened_plasma_energy_over_polarisations_eV": 1.85, "polarisation_of_plasmon_and_onset": "across c", "lowest_plasmon_eV": 14.34, "interband_onset_eV": null, "reflectance_percent": {"450 nm": 47, "550 nm": 49, "633 nm": 49, "650 nm": 49}, "permittivity_at_633_nm": {"ε1": 3.0, "ε2": 17}, "interband_ε2": {"0.5 eV": 72, "0.75 eV": 30, "1 eV": 20, "1.25 eV": 22, "1.5 eV": 23, "2 eV": 17, "3 eV": 15, "5 eV": 11}, "colour_CIELAB": {"L*": 75, "a*": -1, "b*": 2, "C*": 2}, "sunlight_absorbed_by_an_opaque_piece_percent": 45, "daylight_through_a_10_nm_film_percent": 25, "width_of_hyperbolic_range_eV": 0.0, "absorption_of_a_small_sphere_in_water_um2_per_um3": {"400 to 700 nm": 14, "700 to 1350 nm": 6.1}, "mean_interband_ε2_from_800_to_2500_nm": 29}, "ground_state": {"method": "r²SCAN", "program": "dft", "energy_above_hull_meV_per_atom": 33, "magnetic_order": "none"}, "notes_on_the_results": {"notes": ["The free electrons' plasma energy is 4.02 eV (4.7 across c and 1.8 along c). The plasmon is given for light polarised across c, where the crystal conducts best. That polarisation's ε₁ first rises through zero at 1.20 eV, but with an ε₂ of 23 that is too damped to count as a plasmon. The lowest zero that is sharp, or has little loss, is the plasmon at 14.34 eV.", "For light polarised across c, the ε₂ of the transitions between bands is already over 1 at 0.3 eV, the lowest energy that is looked at, so no onset is given. A clear window, in which it stays under 1 just above the plasmon, is looked for only where the plasmon lies under 5 eV.", "At 633 nm, depending on the polarisation, it reflects 50% across c and 47% along c, a contrast of 3 points.", "The absorption of a small sphere of it in water has no strong, clear peak between 0.5 and 5 eV, but rises to 50 μm² per μm³ by 5 eV. The sphere's plasmon needs ε₁ near −3.5 and a small ε₂.", "From 3.97 eV to 4.56 eV, ε₁ is negative for one polarisation and positive for another, and that is the widest of several such stretches. But to count as hyperbolic it has to be larger in size than ε₂ in both, and no such range is 0.05 eV wide. Within that stretch it comes nearest at 4.36 eV, where ε is −2.8 + 14i across c and 0.99 + 11i along c."]}, "run_times": {"this_property": ["r²SCAN single point with independent-particle optics (10 atoms, 288 k-points, 144-point k-mesh for the optics, 190 bands, k·p interpolation between the k-points): 89 s on 4 vCPUs (AMD EPYC)."]}}